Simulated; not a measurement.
{"formula": "CsRb3Cr2O8", "space_group": "P-3m1", "property": "refractive index and optical absorption", "method": {"name": "r²SCAN by independent particles, moved to HSE06's gap, without excitons, local fields, phonons or spin–orbit coupling", "program": "dft", "known_error": "In our tests on 54 crystals with direct gaps over 1.2 eV, it missed the refractive index measured below the gap by 3% on average, while Abbe numbers were about a quarter too high, and absorption near the edge was often only half the measured."}, "notes": ["The chromate ion also absorbs light below this gap, by an excitation within the ion, so the gap is no edge of absorption. The onsets and the Abbe number are then too high, and the index too low.", "The onsets share the error of HSE06's gap. We have no test on chromates, and in our tests on 35 oxides of other early transition metals with wide gaps, HSE06 lay 1.0 eV above the measured edge of absorption on average.", "Coordinates of k are in the reciprocal axes of the conventional cell.", "The remaining notes are on the crystal's structure and ground state.", "In a chromate or an alkali metal's vanadate, the gap in r²SCAN can be too wide, as four were by 15 to 23% in our tests."], "values": {"refractive_index_at_long_wavelengths": 1.77, "electronic_permittivity": 3.12, "refractive_index_at_589_nm": 1.82, "refractive_index_at_589_nm_by_polarisation": {"across c": 1.81, "along c": 1.83}, "birefringence_at_long_wavelengths": 0.021, "birefringence_at_589_nm": 0.024, "abbe_number": 22, "onset_of_direct_absorption_at_1_per_μm_eV": 4.63, "onset_above_band_gap_eV": 0.09, "onset_of_direct_absorption_at_10_per_μm_eV": 4.66, "direct_absorption_at_589_nm_per_μm": 0, "efficiency_of_an_ideal_solar_cell_0.5_μm_thick_by_direct_absorption_percent": 0.0}, "structure": {"cell": {"a": 6.09, "c": 9.133}, "sites": [["Cs", "1a", 0, 0, 0], ["Rb", "1b", 0, 0, 0.5], ["Rb", "2d", "1/3", "2/3", 0.227], ["Cr", "2d", "1/3", "2/3", 0.6972], ["O", "2d", "1/3", "2/3", 0.5192], ["O", "6i", 0.1862, 0.8138, 0.7579]], "relaxed_in": "r²SCAN", "starting_structure": "a calculated one from the Alexandria database"}, "ground_state": {"method": "r²SCAN", "program": "dft", "energy_above_hull_meV_per_atom": 54, "magnetic_order": "none"}, "notes_on_the_results": {"notes": ["Every transition is moved up by 1.17 eV, which makes the least direct gap 4.63 eV, as in HSE06. The band gap in HSE06 is 4.53 eV, and without phonons nothing is absorbed between the two.", "The transition across r²SCAN's least direct gap, at a point near k = (0.44, 0, 0.16), is weak: its Kane energy 2|p|²/m is 0.09 eV, as a mean over polarisations (0.14 across c and 0.00 along c). The first transition at that point whose mean Kane energy is 1 eV or more lies 2.75 eV higher. But absorption is strong just above that gap, so the transition across the least direct gap doesn't describe the edge.", "Up to 12 eV, the mean ε₂, smoothed by 0.1 eV, has 7 peaks, of which the lowest in energy and the most prominent are 6.4 at 4.9 eV, 3.7 at 6.7 eV, 6.0 at 7.9 eV and 3.3 at 9.7 eV."]}, "run_times": {"this_property": ["HSE06 single point with band energies (14 atoms, 18 k-points, bands at 4 k-points): 8 s on 16 vCPUs (AMD EPYC).", "r²SCAN single point with independent-particle optics (14 atoms, 75 k-points, 122 bands, k·p interpolation between the k-points): 47 s on 4 vCPUs (Intel Xeon).", "r²SCAN single point with independent-particle optics (14 atoms, 75 k-points, 1 k-point for the optics, 37 empty bands): 19 s on 4 vCPUs (Intel Xeon).", "Together these used 6.5 vCPU-minutes."]}}